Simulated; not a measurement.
{"series": "The ions of M(NtBu)Br, in the gas", "what_changes": "the central atom, M", "about": "These values are gathered from the members' own records, and the series may have further members that aren't given here. A pair of members is compared in the methods that have both. The methods disagree on it if two put it in opposite orders, each by more than any stated margin, and it's otherwise too close to tell if one is within that margin. Signs are counted likewise. A percentage is null where the mean size is within the margin. Agreement between methods doesn't show that they're right.", "quantities": [{"quantity": "the vertical ionisation energy, in eV", "methods_and_checks": ["Single points in PySCF, in a triple-zeta basis with diffuse functions (quadruple zeta for CCSD(T)), on ωB97X-D3(BJ) structures, with a shared spin–orbit shift and, unless the value is vertical, zero-point energy. A member may never have been made. The check that follows covers only the members that are marked as within it. On 24 measured vertical ionisation energies of transition metals' compounds (d⁰ and d¹⁰ halides and oxides, metallocenes and two carbonyls), ωB97M-V is off by a mean of 0.22 eV (2.3%), which passes the limit of 5% that was set beforehand, as do its trends."], "members": [{"member": "Nb(NtBu)Br", "ωB97M-V": 6.95, "PBE0-D3(BJ)": 6.93, "r²SCAN-D4": 6.89, "B2GP-PLYP-D3(BJ)": 6.86, "CCSD(T)": 6.87}, {"member": "Ta(NtBu)Br", "note": "The triplet of Ta(NtBu)Br lies too close to its singlet to be sure of its spin. In ωB97M-V, Ta(NtBu)Br is a mixture of spins (⟨S²⟩ is 0.59, against 0.00 for a pure singlet), and no energy is corrected for that.", "ωB97M-V": 7.15, "PBE0-D3(BJ)": 6.98, "r²SCAN-D4": 6.97, "B2GP-PLYP-D3(BJ)": 6.93, "CCSD(T)": 7.05}, {"member": "Mo(NtBu)Br", "note": "In the reference determinant of CCSD(T), Mo(NtBu)Br⁺ at the neutral's structure is a mixture of spins (⟨S²⟩ is 2.17, against 2.00 for a pure triplet), which makes CCSD(T) and B2GP-PLYP-D3(BJ) less sure.", "ωB97M-V": 7.74, "PBE0-D3(BJ)": 7.76, "r²SCAN-D4": 7.83, "B2GP-PLYP-D3(BJ)": 7.9, "CCSD(T)": 7.87}], "agreement": {"margin": 0.05, "all methods": {"on_each_member's_sign": {"agree": 3, "disagree": 0}, "on_each_pair's_order": {"agree": 2, "disagree": 0, "too_close_to_tell": 1}}, "PBE0-D3(BJ) against ωB97M-V": {"on_each_member's_sign": {"agree": 3, "disagree": 0}, "on_each_pair's_order": {"agree": 2, "disagree": 0, "too_close_to_tell": 1}, "mean_difference": -0.0567, "mean_absolute_difference_as_percent_of_the_mean_size": 1.0, "mean_absolute_difference_in_changes_between_members_as_percent_of_their_mean_size": 24.1}, "r²SCAN-D4 against ωB97M-V": {"on_each_member's_sign": {"agree": 3, "disagree": 0}, "on_each_pair's_order": {"agree": 3, "disagree": 0}, "mean_difference": -0.05, "mean_absolute_difference_as_percent_of_the_mean_size": 1.5, "mean_absolute_difference_in_changes_between_members_as_percent_of_their_mean_size": 34.2}, "B2GP-PLYP-D3(BJ) against ωB97M-V": {"on_each_member's_sign": {"agree": 3, "disagree": 0}, "on_each_pair's_order": {"agree": 3, "disagree": 0}, "mean_difference": -0.05, "mean_absolute_difference_as_percent_of_the_mean_size": 2.2, "mean_absolute_difference_in_changes_between_members_as_percent_of_their_mean_size": 48.1}, "CCSD(T) against ωB97M-V": {"on_each_member's_sign": {"agree": 3, "disagree": 0}, "on_each_pair's_order": {"agree": 3, "disagree": 0}, "mean_difference": -0.0167, "mean_absolute_difference_as_percent_of_the_mean_size": 1.4, "mean_absolute_difference_in_changes_between_members_as_percent_of_their_mean_size": 29.1}}}, {"quantity": "the adiabatic ionisation energy, in eV", "methods_and_checks": ["Single points in PySCF, in a triple-zeta basis with diffuse functions (quadruple zeta for CCSD(T)), on ωB97X-D3(BJ) structures, with a shared spin–orbit shift and, unless the value is vertical, zero-point energy. A member may never have been made. Each ion has the lowest form that any start reached. Other isomers weren't searched for, and may lie lower. The check that follows covers only the members that are marked as within it. On 23 measured adiabatic ionisation energies of transition metals' compounds (small oxides, carbonyls, Cp compounds and three monofluorides), ωB97M-V is off by a mean of 0.22 eV (2.9%), which passes the limit of 5% that was set beforehand, as do its trends."], "members": [{"member": "Nb(NtBu)Br", "ωB97M-V": 6.79, "PBE0-D3(BJ)": 6.75, "r²SCAN-D4": 6.73, "B2GP-PLYP-D3(BJ)": 6.63, "CCSD(T)": 6.72}, {"member": "Ta(NtBu)Br", "note": "The triplet of Ta(NtBu)Br lies too close to its singlet to be sure of its spin. In ωB97M-V, Ta(NtBu)Br is a mixture of spins (⟨S²⟩ is 0.59, against 0.00 for a pure singlet), and no energy is corrected for that.", "ωB97M-V": 6.93, "PBE0-D3(BJ)": 6.75, "r²SCAN-D4": 6.74, "B2GP-PLYP-D3(BJ)": 6.69, "CCSD(T)": 6.86}, {"member": "Mo(NtBu)Br", "note": "In the reference determinant of B2GP-PLYP-D3(BJ), Mo(NtBu)Br⁺ is a mixture of spins (⟨S²⟩ is 2.29, against 2.00 for a pure triplet), which makes B2GP-PLYP-D3(BJ) less sure.", "ωB97M-V": 7.26, "PBE0-D3(BJ)": 7.23, "r²SCAN-D4": 7.21, "B2GP-PLYP-D3(BJ)": 7.22, "CCSD(T)": 7.32}], "agreement": {"margin": 0.05, "all methods": {"on_each_member's_sign": {"agree": 3, "disagree": 0}, "on_each_pair's_order": {"agree": 2, "disagree": 0, "too_close_to_tell": 1}}, "PBE0-D3(BJ) against ωB97M-V": {"on_each_member's_sign": {"agree": 3, "disagree": 0}, "on_each_pair's_order": {"agree": 2, "disagree": 0, "too_close_to_tell": 1}, "mean_difference": -0.0833, "mean_absolute_difference_as_percent_of_the_mean_size": 1.2, "mean_absolute_difference_in_changes_between_members_as_percent_of_their_mean_size": 31.9}, "r²SCAN-D4 against ωB97M-V": {"on_each_member's_sign": {"agree": 3, "disagree": 0}, "on_each_pair's_order": {"agree": 2, "disagree": 0, "too_close_to_tell": 1}, "mean_difference": -0.1, "mean_absolute_difference_as_percent_of_the_mean_size": 1.4, "mean_absolute_difference_in_changes_between_members_as_percent_of_their_mean_size": 29.8}, "B2GP-PLYP-D3(BJ) against ωB97M-V": {"on_each_member's_sign": {"agree": 3, "disagree": 0}, "on_each_pair's_order": {"agree": 3, "disagree": 0}, "mean_difference": -0.147, "mean_absolute_difference_as_percent_of_the_mean_size": 2.1, "mean_absolute_difference_in_changes_between_members_as_percent_of_their_mean_size": 42.6}, "CCSD(T) against ωB97M-V": {"on_each_member's_sign": {"agree": 3, "disagree": 0}, "on_each_pair's_order": {"agree": 3, "disagree": 0}, "mean_difference": -0.0267, "mean_absolute_difference_as_percent_of_the_mean_size": 1.0, "mean_absolute_difference_in_changes_between_members_as_percent_of_their_mean_size": 27.7}}}, {"quantity": "the adiabatic electron affinity, in eV", "methods_and_checks": ["Single points in PySCF, in a triple-zeta basis with diffuse functions (quadruple zeta for CCSD(T)), on ωB97X-D3(BJ) structures, with a shared spin–orbit shift and, unless the value is vertical, zero-point energy. A member may never have been made. Each ion has the lowest form that any start reached. Other isomers weren't searched for, and may lie lower. The check that follows covers only the members that are marked as within it. On 36 measured adiabatic electron affinities of transition metals' compounds (mostly oxides and carbonyls, with only two halides), ωB97M-V is off by a mean of 0.20 eV (9.8%), which passes the limit of 12% that was set beforehand, as do its trends."], "members": [{"member": "Nb(NtBu)Br", "ωB97M-V": 1.48, "PBE0-D3(BJ)": 1.5, "r²SCAN-D4": 1.49, "B2GP-PLYP-D3(BJ)": 1.37, "CCSD(T)": 1.54}, {"member": "Ta(NtBu)Br", "note": "The triplet of Ta(NtBu)Br lies too close to its singlet to be sure of its spin. In ωB97M-V, Ta(NtBu)Br is a mixture of spins (⟨S²⟩ is 0.59, against 0.00 for a pure singlet), and no energy is corrected for that.", "ωB97M-V": 1.83, "PBE0-D3(BJ)": 1.62, "r²SCAN-D4": 1.62, "B2GP-PLYP-D3(BJ)": 1.74, "CCSD(T)": 1.85}, {"member": "Mo(NtBu)Br", "note": "In the reference determinant of B2GP-PLYP-D3(BJ), Mo(NtBu)Br⁻ is a mixture of spins (⟨S²⟩ is 2.18, against 2.00 for a pure triplet), which makes B2GP-PLYP-D3(BJ) less sure.", "ωB97M-V": 1.42, "PBE0-D3(BJ)": 1.05, "r²SCAN-D4": 0.93, "B2GP-PLYP-D3(BJ)": 1.37, "CCSD(T)": 1.38}], "agreement": {"margin": 0.05, "all methods": {"on_each_member's_sign": {"agree": 3, "disagree": 0}, "on_each_pair's_order": {"agree": 2, "disagree": 0, "too_close_to_tell": 1}}, "PBE0-D3(BJ) against ωB97M-V": {"on_each_member's_sign": {"agree": 3, "disagree": 0}, "on_each_pair's_order": {"agree": 3, "disagree": 0}, "mean_difference": -0.187, "mean_absolute_difference_as_percent_of_the_mean_size": 12.7, "mean_absolute_difference_in_changes_between_members_as_percent_of_their_mean_size": 95.1}, "r²SCAN-D4 against ωB97M-V": {"on_each_member's_sign": {"agree": 3, "disagree": 0}, "on_each_pair's_order": {"agree": 3, "disagree": 0}, "mean_difference": -0.23, "mean_absolute_difference_as_percent_of_the_mean_size": 15.0, "mean_absolute_difference_in_changes_between_members_as_percent_of_their_mean_size": 122.0}, "B2GP-PLYP-D3(BJ) against ωB97M-V": {"on_each_member's_sign": {"agree": 3, "disagree": 0}, "on_each_pair's_order": {"agree": 2, "disagree": 0, "too_close_to_tell": 1}, "mean_difference": -0.0833, "mean_absolute_difference_as_percent_of_the_mean_size": 5.3, "mean_absolute_difference_in_changes_between_members_as_percent_of_their_mean_size": 14.6}, "CCSD(T) against ωB97M-V": {"on_each_member's_sign": {"agree": 3, "disagree": 0}, "on_each_pair's_order": {"agree": 3, "disagree": 0}, "mean_difference": 0.0133, "mean_absolute_difference_as_percent_of_the_mean_size": 2.5, "mean_absolute_difference_in_changes_between_members_as_percent_of_their_mean_size": 24.4}}}, {"quantity": "the peak of the total cross section for ionisation by electrons, in Å²", "methods_and_checks": ["The binary-encounter-Bethe (BEB) model, on PySCF's Hartree–Fock orbitals with its threshold moved to DFT's ionisation energy, or on G₀W₀'s levels from ωB97X-D3(BJ). Both have core potentials beyond Ne. On 1 measured peak cross section of a transition metal's compound, BEB on Hartree–Fock's levels is off by 0.30 Å² (2.0%), but that is too few to judge."], "members": [{"member": "Nb(NtBu)Br", "BEB on Hartree–Fock's levels": 21.7, "BEB on G₀W₀'s levels": 24.7}, {"member": "Ta(NtBu)Br", "note": "The triplet of Ta(NtBu)Br lies too close to its singlet to be sure of its spin. In ωB97M-V, Ta(NtBu)Br is a mixture of spins (⟨S²⟩ is 0.59, against 0.00 for a pure singlet), and no energy is corrected for that.", "BEB on Hartree–Fock's levels": 21.7, "BEB on G₀W₀'s levels": 24.1}, {"member": "Mo(NtBu)Br", "BEB on Hartree–Fock's levels": 20.6, "BEB on G₀W₀'s levels": 23.8}], "agreement": {"BEB on G₀W₀'s levels against BEB on Hartree–Fock's levels": {"on_each_member's_sign": {"agree": 3, "disagree": 0}, "on_each_pair's_order": {"agree": 2, "disagree": 0, "too_close_to_tell": 1}, "mean_difference": 2.87, "mean_absolute_difference_as_percent_of_the_mean_size": 13.4, "mean_absolute_difference_in_changes_between_members_as_percent_of_their_mean_size": 72.7}}}, {"quantity": "the mean static electronic polarisability, in Å³", "methods_and_checks": ["ωB97M-V without its VV10 term, in PySCF, with all electrons in x2c-TZVPPall and diffuse functions. The polarisability is the electronic part alone, from the dipole in small static fields. The check that follows covers only the members that are marked as within it. On 16 measured polarisabilities (of hydrides, halides, three metallocenes and OsO4), ωB97M-V is off by a mean of 0.31 Å³ (3.6%), which passes the limit of 6% that was set beforehand, as do its trends."], "members": [{"member": "Nb(NtBu)Br", "ωB97M-V": 21.3}, {"member": "Ta(NtBu)Br", "note": "The triplet of Ta(NtBu)Br lies too close to its singlet to be sure of its spin. In ωB97M-V, Ta(NtBu)Br is a mixture of spins (⟨S²⟩ is 0.59, against 0.00 for a pure singlet), and no energy is corrected for that.", "ωB97M-V": 21.0}, {"member": "Mo(NtBu)Br", "ωB97M-V": 19.6}]}]}